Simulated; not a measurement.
{"formula": "CuMgP2O7", "space_group": "P-1", "property": "magnetic ordering temperature, exchange couplings and magnons", "method": {"name": "r²SCAN+U (U = 3 eV on Cu) fit to collinear orders' energies, with a classical Monte Carlo", "program": "The DFT code and UppASD 6.0.2", "known_error": "Our tests had too few crystals with such spins to give its error."}, "notes": ["The couplings are from the energies of collinear orders, with the relaxed crystal held. 22 runs were made, in cells of up to 44 atoms. The k-meshes have 18 to 48 points.", "The magnons are from linear spin-wave theory without anisotropy.", "Without a U, this fit gave KCuF₃ five times its measured temperature, so with spins on Cu its temperatures may be far too high.", "The Curie–Weiss temperature is much rougher than an ordering temperature, and can have the wrong sign where couplings compete.", "A coupling's neighbours are the number of such pairs that an atom of its first site has, on average.", "With the same couplings, quantum spins S would have mean-field and Curie–Weiss temperatures (S + 1)/S times as large as these classical ones.", "With a U the couplings and magnons may still be too strong. Classical spins order too low, which can hide that in the temperature.", "The remaining notes are on the crystal's structure and ground state.", "In our tests on ten oxides and oxychlorides of divalent Cu, the gap in r²SCAN with a U missed measured ones by 0.4 eV on average, and was from 1.0 too narrow to 0.4 too wide.", "r²SCAN+U can choose the wrong magnetic order, or give one to a crystal that really has none."], "caution": "Some of these results are doubtful; see the notes after them.", "values": {"neel_temperature_K": 8.8, "mean_field_temperature_K": 16, "curie_weiss_temperature_K": -15, "model_keeps_the_order": true, "magnon_bandwidth_meV": 8.6, "fastest_magnon_speed_km_per_s": 6.5, "slowest_magnon_speed_km_per_s": 0.77, "mean_spins_with_what_they_induce_μB": {"Cu": 1.0}, "chief_couplings": [{"pair": "Cu–Cu", "distance_Å": 3.24, "neighbours": 1, "spins": "opposed", "J_meV": -0.03}, {"pair": "Cu–Cu", "distance_Å": 5.28, "neighbours": 1, "spins": "parallel", "J_meV": -0.02}, {"pair": "Cu–Cu", "distance_Å": 5.38, "neighbours": 1, "spins": "opposed", "J_meV": -0.02}, {"pair": "Cu–Cu", "distance_Å": 5.5, "neighbours": 1, "spins": "parallel", "J_meV": 0.06}, {"pair": "Cu–Cu", "distance_Å": 5.68, "neighbours": 1, "spins": "parallel", "J_meV": 0.07}, {"pair": "Cu–Cu", "distance_Å": 6.11, "neighbours": 2, "spins": "opposed", "J_meV": -1.47}, {"pair": "Cu–Cu", "distance_Å": 6.26, "neighbours": 2, "spins": "opposed", "J_meV": -0.52}]}, "structure": {"cell": {"a": 6.111, "b": 6.265, "c": 7.138, "alpha": 69.35, "beta": 76.2, "gamma": 80.93}, "sites": [["Cu", "2i", 0.1645, 0.0918, 0.2785], ["Mg", "2i", 0.4428, 0.2841, 0.6961], ["P", "2i", 0.1022, 0.6395, 0.173], ["P", "2i", 0.3389, 0.79, 0.7338], ["O", "2i", 0.1296, 0.2514, 0.8613], ["O", "2i", 0.1095, 0.3935, 0.3087], ["O", "2i", 0.1501, 0.9494, 0.6433], ["O", "2i", 0.2395, 0.7851, 0.231], ["O", "2i", 0.2487, 0.6239, 0.9548], ["O", "2i", 0.4496, 0.6299, 0.6141], ["O", "2i", 0.5075, 0.9367, 0.7506]], "relaxed_in": "r²SCAN+U (U = 3 eV on Cu)", "starting_structure": "a calculated one from the Alexandria database"}, "ground_state": {"method": "r²SCAN+U", "program": "dft", "energy_above_hull_meV_per_atom": 28, "magnetic_order": "antiferromagnetic"}, "notes_on_the_results": {"notes": ["They are fitted to E = −Σ J e·e over pairs of unit vectors, so a positive J favours parallel spins. There are 7 couplings, out to 6.3 Å, which take in those of longer bonds. The fit misses the energies by 0.02 meV per spin, where those energies span 4.1 meV per spin.", "All of one atom's couplings add up to: Cu +4.14 meV. In such a sum each counts as positive where it favours this order. In the model, parallel spins lie 4.0 meV per spin above this order, with the structure held.", "In the model this order is stable against every small turn, so no spiral, canting or other order lies lower.", "In one direction its order has next to no stiffness, since its layers or chains are hardly coupled or since couplings cancel, and a lone layer or chain of such spins never quite orders. So the Monte Carlo's figure is only an estimate: the temperature at which the order spreads across the finite sample that was simulated, or across one of its layers. Whether and where the real crystal orders would depend on its anisotropy and on quantum fluctuations, which are left out.", "The remaining notes are on the crystal's structure and ground state.", "The crystal lies 28 meV per atom above another structure of this formula, one from the Materials Project in space group P-1 too but with its atoms arranged differently."]}, "run_times": {"this_property": ["r²SCAN+U single point, 22 runs (spin-polarised): from 11 s (22 atoms, 48 k-points) to 55 s (44 atoms, 24 k-points) on 16 vCPUs (Intel Xeon), summing to 12 min.", "UppASD, classical Heisenberg Monte Carlo temperature scan with the model's ground state and spin waves (4 spins and 18 couplings per cell, supercells of some thousands of spins): 61 s on 16 vCPUs (AMD EPYC).", "Together these used 3.4 vCPU-hours."]}}